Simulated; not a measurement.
{"formula": "CdB3O3(OH)5·H2O", "space_group": "P-1", "property": "spin–orbit splittings at the band edges", "method": {"name": "r²SCAN with spin–orbit coupling", "program": "dft", "known_error": "In our tests on 11 semiconductors with no atom heavier than tellurium, r²SCAN's split-off energies were typically 5% under the measured ones (in Carrier and Wei, arXiv:cond-mat/0403409), while its gaps are usually too narrow, and its spin splittings have had only one test against measurement (Sakano et al., arXiv:1205.3005)."}, "notes": ["The bands, and so the gap, were made self-consistent with spin–orbit coupling, with no atom moved.", "The crystal has an inversion, which with time reversal keeps every level twofold, so no band's spins are split.", "Coordinates of k are in the reciprocal axes of the conventional cell.", "The remaining notes are on the crystal's structure and ground state.", "The gap in r²SCAN+rVV10 is typically 20 to 30% too narrow, by our tests."], "values": {"r²SCAN_gap_without_the_coupling_eV": 5.14, "r²SCAN_gap_with_the_coupling_eV": 5.14, "valence_top_at": "near k = (−0.08, 0.33, 0.08)", "conduction_bottom_at": "Γ", "valence_spin_splitting_meV": 0, "valence_spin_splitting_coefficient_α_eV_Å": 0, "conduction_spin_splitting_meV": 0, "conduction_spin_splitting_coefficient_α_eV_Å": 0}, "structure": {"cell": {"a": 6.404, "b": 6.517, "c": 8.103, "alpha": 86.79, "beta": 89.78, "gamma": 77.15}, "sites": [["Cd", "2i", 0.2448, 0.4865, 0.1266], ["H", "2i", 0.0582, 0.3377, 0.3981], ["H", "2i", 0.061, 0.8578, 0.2846], ["H", "2i", 0.1521, 0.0385, 0.0864], ["H", "2i", 0.2228, 0.4614, 0.4717], ["H", "2i", 0.2629, 0.7663, 0.561], ["H", "2i", 0.3311, 0.0826, 0.3979], ["H", "2i", 0.368, 0.8254, 0.8435], ["B", "2i", 0.1712, 0.211, 0.8694], ["B", "2i", 0.305, 0.5446, 0.7629], ["B", "2i", 0.4915, 0.1799, 0.696], ["O", "2i", 0.0434, 0.8264, 0.1709], ["O", "2i", 0.1565, 0.4406, 0.8525], ["O", "2i", 0.1938, 0.6635, 0.6178], ["O", "2i", 0.21, 0.3524, 0.3952], ["O", "2i", 0.2164, 0.1527, 0.0429], ["O", "2i", 0.3314, 0.0932, 0.7589], ["O", "2i", 0.3411, 0.9311, 0.3925], ["O", "2i", 0.3899, 0.6755, 0.8778], ["O", "2i", 0.495, 0.3867, 0.7122]], "relaxed_in": "r²SCAN+rVV10", "starting_structure": "a guess, made by putting other elements into another crystal's structure, and relaxing or resizing it with learned potentials"}, "ground_state": {"method": "r²SCAN+rVV10", "program": "dft", "energy_above_hull_meV_per_atom": 1, "magnetic_order": "none"}, "notes_on_the_results": {"notes": ["Without the coupling, neither edge is a threefold level that lies clear of the other bands, so no split-off energy is given."]}, "run_times": {"this_property": ["r²SCAN single point, 2 runs (40 atoms): 9 s (32 k-points) and 40 s (140 k-points) on 16 vCPUs (Intel Xeon).", "r²SCAN single point with band energies, 2 runs (40 atoms, 32 k-points): 10 s (bands at 113 k-points) and 14 s (bands at 22 k-points) on 16 vCPUs.", "r²SCAN+SOC single point with band energies (40 atoms, 32 k-points, with a search for the band edges over many further k-points): 33 s on 16 vCPUs (Intel Xeon).", "Together these used 28 vCPU-minutes."]}}